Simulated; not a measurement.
{"formula": "GaBr2", "space_group": "Pnna", "property": "surface energy and band edges", "of": {"face": "(0 0 1)", "termination": "2 Br, with GaBr2 at 1.34 Å beneath it as cut"}, "method": {"name": "r²SCAN+rVV10 on a slab, with HSE06 for the band edges that are marked so", "program": "dft", "known_error": "In our tests on ten faces, ionisation energies were on average 0.4 eV off in HSE06 and 0.8 in r²SCAN, and up to 1.1 and 1.7 too low (MgO), and seven faces' affinities 0.3 and 0.4 eV off on average, and up to 0.9 and 1.2; the surface energy is untested."}, "notes": ["The cut breaks 5.4 Ga–Br (3.37 Å) bonds per nm², for the two new faces together.", "The slab is bare and stoichiometric. A learned potential (PET-OMat) chose its cut and starting positions, from which r²SCAN+rVV10 relaxed it, with its middle held. A reconstruction may have been missed.", "The remaining notes are on the crystal's structure and ground state.", "The gap of a halide in r²SCAN+rVV10 is typically 25 to 35% too narrow, by our tests."], "caution": "The crystal's structure or ground state is in some doubt; see the notes after the results.", "values": {"surface_energy_J_per_m2": 0.13, "ionisation_energy_eV": 6.88, "electron_affinity_eV": 3.76, "ionisation_energy_hse06_eV": 7.16, "electron_affinity_hse06_eV": 3.46, "gap_at_face_eV": 3.12, "tensile_surface_stress_averaged_over_directions_N_per_m": 0.0, "outer_atoms_move_out_from_slab_middle_A": {"Br": -0.02}}, "structure": {"cell": {"a": 7.51, "b": 9.819, "c": 9.962}, "sites": [["Ga", "4c", 0.25, 0, 0.1808], ["Ga", "4d", 0.6422, 0.25, 0.25], ["Br", "8e", 0.0013, 0.0458, 0.3153], ["Br", "8e", 0.1635, 0.6859, 0.4512]], "relaxed_in": "r²SCAN+rVV10", "starting_structure": "a calculated one from the Materials Project", "slab": {"atoms": 72, "thickness_A": 29.9, "surface_cell": {"a": 7.51, "b": 9.82, "gamma": 90.0}}}, "ground_state": {"method": "r²SCAN+rVV10", "program": "dft", "energy_above_hull_meV_per_atom": 21, "magnetic_order": "none"}, "notes_on_the_results": {"notes": ["The remaining notes are on the crystal's structure and ground state.", "The crystal lies 21 meV per atom above another structure of this formula, one from Alexandria in space group C2/m."]}, "run_times": {"this_property": ["The learned potential PET-OMat, first guess at the structure, which DFT may not use (24 atoms): 12 s on 4 vCPUs (AMD EPYC).", "The learned potential PET-OMat, screening and relaxations of candidate slabs, 3 runs (at most 128 atoms): from 94 s (1 face) to 6.6 min (14 faces) on 16 vCPUs, summing to 10 min.", "r²SCAN+rVV10 relaxation in a fixed cell, 6 runs (cell with vacuum): from 30 s (72 atoms, 6 k-points, 4 steps) to 48 s (48 atoms, 4 k-points, 6 steps) on 16 vCPUs (AMD EPYC), summing to 3.7 min.", "r²SCAN+rVV10 single point, 10 runs: from 9 s (24 atoms, 36 k-points) to 32 s (72 atoms, 6 k-points, cell with vacuum) on 16 vCPUs (AMD EPYC), summing to 3.2 min.", "r²SCAN+rVV10 single point, 2 runs (24 atoms): 17 s (3×3×3 k-mesh) and 21 s (30 k-points) on 4 vCPUs (AMD EPYC).", "r²SCAN+rVV10 single point with band energies, 4 runs: from 7 s (24 atoms, 3×3×3 k-mesh, bands at 1 k-point) to 96 s (72 atoms, 9 k-points, bands at 14 k-points, cell with vacuum) on 16 vCPUs (AMD EPYC), summing to 4.0 min.", "r²SCAN+rVV10 single point with band energies (24 atoms, 8 k-points, bands at 1 k-point): 11 s on 4 vCPUs (AMD EPYC).", "HSE06 single point with band energies (24 atoms, 8 k-points, bands at 3 k-points): 18 s on 32 vCPUs (AMD EPYC).", "HSE06 single point, 3 runs (48 atoms, cell with vacuum): from 58 s (2 k-points) to 94 s (4 k-points) on 16 vCPUs (AMD EPYC), summing to 3.7 min.", "Together these used 6.8 vCPU-hours.", "These runs were for 3 cuts of its faces together."]}}